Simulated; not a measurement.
{"formula": "Li2WF6", "space_group": "P4_2/mnm", "property": "relaxed structure and formation energy", "method": {"name": "r²SCAN+U (U = 3 eV on W)", "program": "dft", "known_error": "On oxides and halides with a U in our tests, it missed measured formation enthalpies by 0.03 eV per atom and volumes by 1% on average. Its competing phases and elements may have used any of our builds. Put on one zero, their energies agreed within 0.13 meV per atom in nine of ten, but about one magnetic run in fifty ended in another state."}, "notes": ["A learned potential took the relaxation's first steps, and DFT finished it. No distortion of lower symmetry was looked for, except any that an order of spins or orbitals brings, so the crystal may be unstable against one.", "The values with spin–orbit coupling rest on a further run, with no atom moved and the spins started along c. All the others leave it out.", "The hull is built from a list of measured and predicted phases of these elements, in the same method. Most of those were relaxed by a learned potential and then loosely by DFT, which in a few left the potential's cell as it was.", "The energies of the metals with a U, and of O₂, F₂ and Cl₂, each have a shift that is fitted to measured formation enthalpies.", "In our tests on fluorides of Cr and Co, the method favoured the metal's higher valence by about 0.2 eV per metal atom, which bears on the energy above the hull.", "A label such as F1 counts that element's sites, in the structure's order.", "The formation energy is relative to bcc Li, W's fitted energy and F₂'s fitted energy.", "Our list of phases has no other structure of this formula, so none was compared.", "The formation energy isn't corrected for spin–orbit coupling.", "The gap in r²SCAN+U may be too narrow, but a U on Mo or W can also open a gap in a crystal that is really a metal.", "The magnetic orders were compared without spin–orbit coupling, which is strong on W, and can change which is lowest.", "r²SCAN+U can choose the wrong magnetic order, or give one to a crystal that really has none."], "caution": "Some of these results are doubtful; see the notes after them.", "values": {"formation_energy_eV_per_atom": -2.96, "energy_above_hull_meV_per_atom": 0, "band_gap_eV": 2.2, "gap_is_direct": false, "least_direct_gap_eV": 2.37, "density_g_per_cm3": 5.17, "volume_Å3_per_atom": 11.13, "magnetic_order": "ferromagnetic", "kind_of_order_is_decided_in_this_method": false, "net_moment_μB_per_formula_unit": 2.0, "band_gap_with_spin_orbit_eV": 2.19, "dimensions_of_bonding": 3, "is_polar": false, "nearest_neighbours_Å": {"W–F": 1.96, "Li–F": 2.02}, "neighbours": {"Li": "6 F (4 at 2.02 and 2 at 2.03 Å) [LiF₆ octahedron, angles 77 to 101°]", "W": "6 F (2 at 1.96 and 4 at 1.99 Å) [WF₆ octahedron, angles 79 to 101°]", "F1": "1 W at 1.96 Å and 2 Li at 2.02 Å", "F2": "1 W at 1.99 Å and 2 Li at 2.02 and 2.03 Å"}, "shortest_distances_of_other_pairs_Å": {"Li–Li": 3.06, "Li–W": 3.12}, "lowest_mixture_of_other_formulas": [{"formula": "LiWF6", "space_group": "P-1", "share_of_atoms": 0.711, "formation_energy_eV_per_atom": -2.921, "structure_is_from": "OQMD"}, {"formula": "LiF", "space_group": "Fm-3m", "share_of_atoms": 0.267, "formation_energy_eV_per_atom": -3.182, "structure_is_from": "the Materials Project"}, {"formula": "W", "share_of_atoms": 0.022}], "energy_above_that_mixture_meV_per_atom": -34}, "structure": {"cell": {"a": 4.64, "c": 9.304}, "sites": [["Li", "4e", 0, 0, 0.3354], ["W", "2a", 0, 0, 0], ["F", "4f", 0.299, 0.299, 0], ["F", "8j", 0.3072, 0.3072, 0.335]], "relaxed_in": "r²SCAN+U (U = 3 eV on W)", "before_relaxation": {"source": "a calculated one from the Alexandria database", "space_group": "P4_2/mnm", "cell": {"a": 4.8, "c": 9.378}, "sites": [["Li", "4e", 0, 0, 0.3351], ["W", "2a", 0, 0, 0], ["F", "4f", 0.2954, 0.2954, 0], ["F", "8j", 0.2999, 0.2999, 0.339]]}}, "notes_on_the_results": {"notes": ["Another state ties with parallel spins, which are shown by convention.", "The lowest orders that were compared lie within 1 meV per magnetic atom of each other, so in this method the crystal would order only below about 10 K, if at all, unless other pairs of spins couple more strongly.", "Through its 6 F, Li shares edges with 1 Li and 1 W, and corners with 4 Li (Li–F–Li 129°) and 4 W. Through its 6 F, W shares edges with 2 Li, and corners with 8 Li.", "The relaxed crystal is itself among the listed phases, one built by analogy with a form of Li₂MoF₆.", "The lowest calculated mixture of competing phases rests on the fitted energy of W, with which that metal's compounds are usually off by 0.1 eV for each of its atoms, and seldom by over 0.3. Alloys and other metal-rich compounds of W are left out in r²SCAN+U, and one of them might lower the mixture.", "The magnetic order is undecided, since the lowest states are too close to rank with confidence.", "The gap depends on the order: in r²SCAN+U and on the same k-points, another state, with opposed spins and no net moment, has a gap that is 0.08 eV wider.", "Occupations of the d shells' natural orbitals, out of 1 for each spin, with U = 3 eV on W: W, majority 0.98 × 2, 0.28, 0.27, 0.19 and minority 0.26, 0.25, 0.17, 0.13, 0.12.", "The electrons with a U may settle in several states, and this is the lowest that a search found in this cell.", "The band gap is indirect, from Γ to M. Both edges of the gap belong to the majority spin. The least direct gap within one spin lies at Γ."]}, "run_times": {"relaxation_and_ground_state": ["The learned potential PET-MAD, first guess at the structure, which DFT may not use (18 atoms): 10 s on 4 vCPUs (AMD EPYC).", "r²SCAN+U single point, 10 runs: from 7 s (18 atoms, 75 k-points, light settings) to 29 s (36 atoms, 32 k-points, spin-polarised, light settings) on 4 vCPUs (Intel Xeon), summing to 2.6 min.", "r²SCAN+U single point, 3 runs (spin-polarised): from 9 s to 27 s (both of those: 36 atoms, 32 k-points, light settings) on 16 vCPUs (Intel Xeon), summing to 49 s.", "r²SCAN+U search for the lowest filling of the orbitals, 2 runs (18 atoms, 16 k-points, spin-polarised, light settings): 8 to 69 s each on 4 vCPUs (Intel Xeon).", "r²SCAN+U relaxation (18 atoms, 75 k-points, spin-polarised, 7 steps): 14 s on 16 vCPUs (Intel Xeon).", "r²SCAN+U single point with band energies, 2 runs (18 atoms, 192 k-points, spin-polarised): 14 s (bands at 19 k-points) and 21 s (bands at 59 k-points) on 16 vCPUs (Intel Xeon).", "r²SCAN+U single point with band energies (18 atoms, 36 k-points, bands at 15 k-points, spin-polarised): 17 s on 4 vCPUs (Intel Xeon).", "r²SCAN+U+SOC single point with band energies (18 atoms, 36 k-points, bands at 15 k-points): 15 s on 16 vCPUs (Intel Xeon).", "Together these used 48 vCPU-minutes."]}}